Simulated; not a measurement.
{"formula": "Sr2ScAlSe5", "space_group": "Cmc2_1", "property": "spin–orbit splittings at the band edges", "method": {"name": "r²SCAN with spin–orbit coupling", "program": "dft", "known_error": "In our tests on 11 semiconductors with no atom heavier than tellurium, r²SCAN's split-off energies were typically 5% under the measured ones (in Carrier and Wei, arXiv:cond-mat/0403409), while its gaps are usually too narrow, and its spin splittings have had only one test against measurement (Sakano et al., arXiv:1205.3005)."}, "notes": ["The bands, and so the gap, were made self-consistent with spin–orbit coupling, with no atom moved.", "Coordinates of k are in the reciprocal axes of the conventional cell.", "The remaining notes are on the crystal's structure and ground state.", "The gap in r²SCAN+rVV10 is typically 20 to 30% too narrow, by our tests."], "caution": "Some of these results are doubtful; see the notes after them.", "values": {"r²SCAN_gap_without_the_coupling_eV": 1.88, "r²SCAN_gap_with_the_coupling_eV": 1.78, "valence_top_at": "Γ", "conduction_bottom_at": "zone-boundary point k = (0, 1, 0)", "valence_spin_splitting_meV": 0, "valence_spin_splitting_coefficient_α_eV_Å": 0.06, "conduction_spin_splitting_meV": 0, "conduction_spin_splitting_coefficient_α_eV_Å": "under 0.05"}, "structure": {"cell": {"a": 4.011, "b": 18.036, "c": 12.73}, "sites": [["Sr", "4a", 0, 0.1182, 0], ["Sr", "4a", 0, 0.1286, 0.362], ["Sc", "4a", 0, 0.2091, 0.6562], ["Al", "4a", 0, 0.4389, 0.2502], ["Se", "4a", 0, 0.0487, 0.6433], ["Se", "4a", 0, 0.2924, 0.0167], ["Se", "4a", 0, 0.311, 0.3075], ["Se", "4a", 0, 0.3525, 0.6781], ["Se", "4a", 0, 0.5011, 0.4104]], "relaxed_in": "r²SCAN+rVV10", "starting_structure": "a calculated one from the Alexandria database"}, "ground_state": {"method": "r²SCAN+rVV10", "program": "dft", "energy_above_hull_meV_per_atom": 7, "magnetic_order": "none"}, "notes_on_the_results": {"notes": ["Without the coupling, the valence edge at Γ has three levels within 107 meV. With it, the second pair of levels there lies 74 meV lower than the first, and the third 290 meV lower. The closest fit to one threefold level has a split-off energy of 241 meV. That doesn't count as a value, since without the coupling another level lies only 224 meV beyond them, and may be among those pairs.", "Without the coupling, the conduction edge isn't a threefold level that lies clear of the other bands, so it gets no split-off energy.", "Spins at the valence edge: the band's two branches lie within 1 meV of each other. Near Γ they part by 2αk, with a linear coefficient α of 0.06 eV Å along [0 1 0], under 0.05 along [1 0 0], and next to nothing at right angles to both. The spins keep mostly to one axis, along [1 0 0]. Their component along it makes up 97% of their squared length, with each direction of k weighted by its splitting squared. But the spin–orbit field that splits the branches keeps less to one axis than the spins do, since they follow it more fully along some axes than along others. The field's share, which is the largest α² over the sum of α² along α's three principal axes, is 90%, and counts as the overall share. Rashba's pattern makes up 68% of the spins' squared length, with the same weights.", "Spins at the conduction edge: the band's two branches lie within 1 meV of each other. Near the zone-boundary point k = (0, 1, 0) they have no splitting that is linear in k, or one with a coefficient under 0.05 eV Å. The fit gives about 0.024, which is too small to be resolved here."]}, "run_times": {"this_property": ["r²SCAN single point, 2 runs (18 atoms): 20 s (20 k-points) and 54 s (80 k-points) on 4 vCPUs (AMD EPYC).", "r²SCAN single point with band energies (18 atoms, 20 k-points, bands at 48 k-points): 24 s on 16 vCPUs (AMD EPYC).", "r²SCAN single point with band energies, 2 runs (18 atoms, 20 k-points, bands at 8 k-points): 28 to 31 s each on 4 vCPUs (AMD EPYC).", "r²SCAN+SOC single point with band energies (18 atoms, 20 k-points, with a search for the band edges over many further k-points): 2.8 min on 16 vCPUs (AMD EPYC).", "Together these used 59 vCPU-minutes."]}}